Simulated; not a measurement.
{"formula": "YAgPb", "space_group": "P-62m", "property": "plasma frequency and Fermi velocity", "method": {"name": "r²SCAN", "program": "The DFT code and BoltzTraP2 26.3.1", "known_error": "In our tests on 28 metals, its plasma frequencies missed the measured ones by 13% in the median and were mostly too high, most of all in the magnets Fe and FeSn, at 1.7 and 2.6 times the measured."}, "notes": ["BoltzTraP2 interpolated the bands from 540 irreducible k-points. The sums over the Fermi surface are at 300 K, without spin–orbit coupling. The plasma frequency is Drude's, unscreened. All electrons are taken to have one mean free path λ, which isn't calculated. Correlations that make electrons heavier are left out.", "The remaining notes are on the crystal's structure and ground state.", "A real form can lie above another if it is made at high pressure or temperature. DFT can also misrank two forms, as r²SCAN puts rutile above anatase, and hcp Co above bcc."], "caution": "Some of these results are doubtful; see the notes after them.", "structure": {"cell": {"a": 7.527, "c": 4.513}, "sites": [["Y", "3f", 0.4241, 0, 0], ["Ag", "3g", 0.7527, 0, 0.5], ["Pb", "1a", 0, 0, 0], ["Pb", "2d", "1/3", "2/3", 0.5]], "relaxed_in": "r²SCAN", "starting_structure": "a calculated one from the Materials Project"}, "values": {"plasma_frequency_eV": 1.28, "rms_fermi_velocity_1e5_m_per_s": 3.47, "resistivity_times_mean_free_path_1e-16_ohm_m2": 109, "lowest_plasma_frequency_eV": 1.04, "highest_plasma_frequency_eV": 1.67, "resistivity_times_mean_free_path_along_best_axis_1e-16_ohm_m2": 69.9, "resistivity_times_mean_free_path_along_worst_axis_1e-16_ohm_m2": 153}, "ground_state": {"method": "r²SCAN", "program": "dft", "energy_above_hull_meV_per_atom": 20, "magnetic_order": "none"}, "notes_on_the_results": {"notes": ["The plasma frequency is 1.04 eV in the ab plane and 1.67 along c, with a root mean square of 1.28. On their own k-mesh, these sums have 0.13 states per eV and atom at the Fermi level.", "The resistivity times λ is 153 × 10⁻¹⁶ Ω m² in the ab plane and 69.9 along c, with a harmonic mean of 109.", "In this method it has few carriers, whose number rests on a slight overlap of the bands, so these figures are only rough.", "The remaining notes are on the crystal's structure and ground state.", "The crystal lies 20 meV per atom above another structure of this formula, one built by analogy with a form of TbAgPb, in space group P6_3mc."]}, "run_times": {"this_property": ["r²SCAN single point with band energies (9 atoms, 243 k-points, bands at 42 k-points): 25 s on 4 vCPUs (AMD EPYC).", "r²SCAN single point with band energies, 6 runs (9 atoms, 243 k-points): from 12 s (bands at 96 k-points) to 30 s (bands at 540 k-points) on 16 vCPUs (AMD EPYC), summing to 2.1 min.", "BoltzTraP2, band interpolation and Boltzmann transport, 4 runs (9 atoms, 6 bands): from 3 s (42 irreducible k-points) to 9 s (540 irreducible k-points) on 4 vCPUs, summing to 20 s.", "Together these used 37 vCPU-minutes."]}}